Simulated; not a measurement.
{"formula": "RbLiMoO4", "space_group": "Cc", "property": "point defect", "of": {"defect": "interstitial H"}, "method": {"name": "HSE06 supercell at one k-point, with the atoms held where r²SCAN left them after a search in PBEsol, and corrected for its size", "program": "VASP 6.6.1, with our DFT code for the band gap and the permittivities, and pydefect 0.10.1 for the correction"}, "notes": ["Charges from +1 to −1 were calculated, in a supercell of 56 atoms whose images lie 11.2 Å apart. There, at one mean-value k-point, away from Γ, VASP relaxed eleven defect structures with PBEsol, and then, with r²SCAN, the best at each charge that the defect held. A relaxation stops, often at its first step in the second functional, once it is predicted to gain under 4 meV more in the first or 8 meV in the second, and that gain is counted. One that runs out of steps may have up to 50 meV left. The size correction (after Kumagai and Oba) uses a static permittivity of 4.9 to 5.7 by axis.", "Only its likeliest places were calculated, so a lower one may have been missed. Only the nearest neighbours are listed, so longer bonds may be left out.", "In such a compound of Mo, HSE06's gap may be too wide as well as too narrow, and the levels' depths err with it.", "The remaining notes are on the crystal's structure and ground state.", "In a wide-gap oxide of Ti, V, Nb, Ta, Mo or W, the gap in r²SCAN is typically 0 to 15% below the measured edge of absorption, by our tests."], "caution": "Some of these results are doubtful; see the notes after them.", "values": {"host_band_gap_eV": 6.14, "stable_charges": [1, 0, -1], "transition_levels": [{"charges": "+1/0", "above_valence_band_eV": 4.07, "below_conduction_band_eV": 2.06}, {"charges": "0/-1", "above_valence_band_eV": 5.17, "below_conduction_band_eV": 0.97}]}, "structure": {"cell": {"a": 9.717, "b": 5.668, "c": 10.034, "beta": 111.07}, "sites": [["Rb", "4a", 0, 0.2187, 0], ["Li", "4a", 0.1194, 0.2407, 0.3708], ["Mo", "4a", 0.2444, 0.2499, 0.7468], ["O", "4a", 0.1152, 0.0594, 0.7783], ["O", "4a", 0.2022, 0.4546, 0.2739], ["O", "4a", 0.236, 0.2118, 0.5693], ["O", "4a", 0.4243, 0.1851, 0.8661]], "relaxed_in": "r²SCAN", "starting_structure": "a calculated one from the Materials Project"}, "ground_state": {"method": "r²SCAN", "program": "our DFT code", "energy_above_hull_meV_per_atom": 0, "magnetic_order": "none"}, "notes_on_the_results": {"notes": ["VASP then ran HSE06 on three of the defect's structures and on the perfect cell, with the atoms held. Those are the states that were stable in r²SCAN or might become so, and the hybrid hasn't tested any other charge. The valence-band top is the perfect cell's highest level, moved by r²SCAN's step from its k-point to the true top, and the gap of 6.1 eV is HSE06's by our DFT code.", "As the Fermi level rises through the gap, the defect's charge goes from +1 to 0, then −1. (+1/0) lies 4.07 eV above the valence-band top and 2.06 eV below the conduction-band bottom. (0/−1) lies 5.17 eV above the valence-band top and 0.97 eV below the conduction-band bottom.", "Counting from the valence-band top, the study from r²SCAN's energies, in the same gap, has (+1/0) at 4.12 eV; (0/−1) at 4.80 eV.", "At a charge of +1, it has 1 O at 0.98 Å. At a charge of 0, with one unpaired electron and 84% of the atoms' spin on one Mo, it has 1 O at 0.99 Å. At a charge of −1, it has 1 Mo at 1.95 Å, 1 Li at 2.55 Å and 1 Rb at 2.73 Å.", "At a charge of 0, HSE06 leaves a force of 0.7 eV/Å, net of any in the perfect cell, on an atom, so that state might gain up to some tenths of an eV by relaxing."], "on_the_method": {"known_error": "This sort of defect wasn't checked systematically, but donors' levels deeper than 0.1 eV were 0.3 eV from measured ones on average, and anion vacancies' 0.5 eV."}}, "run_times": {"this_property": ["Our DFT code, r²SCAN single point (14 atoms, 32 k-points): 12 s on 4 vCPUs (Intel Xeon).", "Our DFT code, HSE06 single point with band energies (14 atoms, 24 k-points, bands at 2 k-points): 59 s on 16 vCPUs (Intel Xeon).", "Our DFT code, r²SCAN single point with band energies (14 atoms, 75 k-points, bands at 4 k-points): 20 s on 4 vCPUs (Intel Xeon).", "Our DFT code, r²SCAN DFPT Γ-point phonons, permittivity and Born charges with their ground state (14 atoms, 32 k-points, further k-points of its own for the field's response): 32 s on 16 vCPUs (AMD EPYC).", "pydefect, finite-size charge corrections, 13 runs: 2 to 3 s each on 4 vCPUs (AMD EPYC), summing to 29 s.", "Its runs, timed or not, include those on the perfect crystal, and the semilocal search for the defect's structures."]}}